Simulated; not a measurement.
{"formula": "Tl3SmY2Se6", "space_group": "C2/m", "property": "relaxed structure and formation energy", "method": {"name": "r²SCAN+rVV10", "program": "our DFT code"}, "notes": ["A learned potential took the relaxation's first steps, and DFT finished it. No distortion of lower symmetry was looked for, except any that an order of spins or orbitals brings, so the crystal may be unstable against one.", "The values with spin–orbit coupling rest on a further run, with no atom moved. All the others leave it out. In our tests on six compounds, our DFT code and VASP differed by 0.01 eV per atom on average in the coupling's effect on the formation energy.", "The hull is built from a list of measured and predicted phases of these elements, in the same method. Most of those were relaxed by a learned potential and then loosely by DFT, which in a few left the potential's cell as it was.", "A label such as Tl1 counts that element's sites, in the structure's order.", "Our list of phases has no other structure of this formula, so none was compared.", "Sm is calculated as trivalent, with its 4f electrons held in the core, so their moment and levels are left out. Its PAW file is pslibrary's, regenerated with an added f projector that was set by agreement with VASP.", "Holding 4f in the core leaves false steps in formation energy from one lanthanide to the next. The energy above the hull mostly cancels these steps. A frozen 4f shell overstates the lanthanides' contraction. In our r²SCAN tests against measured cells, insulators' volumes were typically 2% too large with Pr or Nd and 1 to 2% too small with Dy to Tm, against 0.5% too large with Y, La or Lu. Sm's empty 4f level may really lie below the conduction band, and narrow the gap.", "The gap in r²SCAN+rVV10 is typically 20 to 30% too narrow, by our tests.", "Its values with spin–orbit coupling are our DFT code's without it, plus the changes that VASP finds in r²SCAN, since our DFT code can't add it with our PAW files that hold 4f electrons in the core."], "values": {"formation_energy_eV_per_atom": -1.604, "energy_above_hull_meV_per_atom": 1, "band_gap_eV": 1.42, "gap_is_direct": false, "least_direct_gap_eV": 1.95, "density_g_per_cm3": 6.78, "volume_Å3_per_atom": 28.89, "magnetic_order_without_4f_moments": "none", "formation_energy_with_spin_orbit_eV_per_atom": -1.572, "band_gap_with_spin_orbit_eV": 1.39, "least_direct_gap_with_spin_orbit_eV": 1.75, "dimensions_of_bonding": 3, "is_polar": false, "nearest_neighbours_Å": {"Y–Se": 2.87, "Sm–Se": 2.91, "Tl–Se": 3.27}, "neighbours": {"Tl1": "6 Se (2 at 3.27 and 4 at 3.30 Å) [TlSe₆ octahedron, angles 78 to 102°]", "Tl2": "6 Se (2 at 3.27 and 4 at 3.30 Å) [TlSe₆ octahedron, angles 78 to 102°]", "Sm": "6 Se (2 at 2.91 and 4 at 2.92 Å) [SmSe₆ octahedron]", "Y": "6 Se (4 at 2.87 and 2 at 2.88 Å) [YSe₆ octahedron]", "Se1": "2 Y at 2.87 Å, 1 Sm at 2.91 Å and 3 Tl (1 at 3.27 and 2 at 3.30 Å)", "Se2": "2 Y at 2.87 and 2.88 Å, 1 Sm at 2.92 Å and 3 Tl (1 at 3.27 and 2 at 3.30 Å)"}, "lowest_mixture_of_other_formulas": [{"formula": "TlYSe2", "space_group": "R-3m", "share_of_atoms": 0.667, "formation_energy_eV_per_atom": -1.608, "structure_is_from": "the Materials Project"}, {"formula": "TlSmSe2", "space_group": "R-3m", "share_of_atoms": 0.333, "formation_energy_eV_per_atom": -1.599, "structure_is_from": "the Materials Project"}], "energy_above_that_mixture_meV_per_atom": 1}, "structure": {"cell": {"a": 7.218, "b": 12.5, "c": 8.054, "beta": 107.38}, "sites": [["Tl", "2a", 0, 0, 0], ["Tl", "4g", 0, 0.3346, 0], ["Sm", "2d", 0, 0.5, 0.5], ["Y", "4h", 0, 0.1668, 0.5], ["Se", "4i", 0.2307, 0, 0.7068], ["Se", "8j", 0.2384, 0.331, 0.7082]], "relaxed_in": "r²SCAN+rVV10", "before_relaxation": {"source": "a calculated one from the Alexandria database", "space_group": "C2/m", "cell": {"a": 7.307, "b": 12.652, "c": 8.141, "beta": 107.41}, "sites": [["Tl", "2a", 0, 0, 0], ["Tl", "4g", 0, 0.3342, 0], ["Sm", "2d", 0, 0.5, 0.5], ["Y", "4h", 0, 0.1667, 0.5], ["Se", "4i", 0.2303, 0, 0.7053], ["Se", "8j", 0.2379, 0.3309, 0.7063]]}}, "notes_on_the_results": {"notes": ["Through its 6 Se, each Tl shares edges with 6 Tl, 2 Sm and 4 Y, and corners with 2 Sm and 4 Y. Through its 6 Se, Sm shares edges with 6 Tl and 6 Y, and corners with 6 Tl. Through its 6 Se, Y shares edges with 6 Tl, 3 Sm and 3 Y, and corners with 6 Tl.", "The formation energy is relative to hcp Tl, rhombohedral Sm, hcp Y (ferromagnetic in r²SCAN+rVV10, unlike the real metal; the moments lower that metal by about 40 meV per Y atom) and trigonal Se.", "No moments survive from a start with parallel spins.", "The band gap is indirect, from the zone-boundary point k = (0, 0, 0.5) to the zone-boundary point k = (0.5, 0.5, −0.5). The least direct gap lies at the zone-boundary point k = (0, 0, 0.5). Here k is in the reciprocal axes of the conventional cell.", "In VASP's r²SCAN, the gap with spin–orbit coupling is 1.44 eV, against 1.48 eV without it."], "on_the_method": {"known_error": "On compounds with a large volume per atom in our tests, it missed measured formation enthalpies by 0.06 eV per atom and volumes by 1.7% on average. Its competing phases and elements may have used any of our builds. Put on one zero, their energies agreed within 0.13 meV per atom in nine of ten, but about one magnetic run in fifty ended in another state."}}, "run_times": {"relaxation_and_ground_state": ["The learned potential PET-OMat, first guess at the structure, which DFT may not use (12 atoms): 10 s on 4 vCPUs (Intel Xeon).", "Our DFT code, r²SCAN+rVV10 single point (12 atoms, 24 k-points, spin-polarised): 23 s on 4 vCPUs (Intel Xeon).", "Our DFT code, r²SCAN+rVV10 relaxation, 2 runs (12 atoms): 12 s (24 k-points, 5 steps) and 22 s (108 k-points, 3 steps) on 16 vCPUs (Intel Xeon).", "Our DFT code, r²SCAN+rVV10 single point with band energies, 2 runs (12 atoms, 24 k-points): 13 s (bands at 77 k-points) and 19 s (bands at 52 k-points) on 16 vCPUs (Intel Xeon).", "Our DFT code, r²SCAN+rVV10 single point with band energies (12 atoms, 24 k-points, bands at 17 k-points): 12 s on 4 vCPUs (Intel Xeon)."]}}